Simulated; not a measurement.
{"material": "amorphous SiO₂/largely crystalline HfO₂ with an oxide layer of 50% Hg and 50% Zr", "family": "dipole layers between amorphous silica and largely crystalline hafnia", "design": {"dopant": "Zr", "codopant": "Hg", "share": 50}, "added_cations_1e14_per_cm2": {"Hg": 3.63, "Zr": 3.63}, "method": "Learned potentials made this structure. NEP89 quenched the two films, and PET-MAD relaxed them, and then, with every mass set to 25 u, melted the middle of the stack at 5000 K, held it at 3200 K for 4.5 ps, cooled it to 1400 K in 9 ps and then to 100 K, and relaxed it. r²SCAN at 500 eV (PAW, Γ point, dipole correction) then relaxed it for up to 12 steps, towards 0.12 eV/Å. Atoms tagged 0 stayed where the potentials put them, and those tagged 2 moved as one body. The undoped stacks' and crystalline oxides' values were calculated beforehand in the DFT code, with the same PAW files. A threshold shift is the vacuum step of a blank, which is the same stack with a layer of HfO₂, less this stack's.", "check_against_measurements": "This method missed its check: for six elements, differences between mean shifts were 0.32 V off, where 0.25 was allowed and predicting no change gives 0.44. That supports a large change's direction, and not its size. The other quantities are unchecked. No measured shift was compared for Hg. No measured shift was compared for Zr.", "limits": "There is no silicon channel, gate metal or fixed charge, and the layer was put at the interface by hand. The potentials have no explicit long-range electrostatics. PET-MAD's energies favour large dipoles more than r²SCAN's do, so it probably exaggerates differences between layers. The slab's free faces can set its gap. The melt's height is fixed by an assumed volume for each oxide, which the added thickness mostly repeats.", "note": "This is one small glass. Its step scatters from glass to glass by 0.6 to 1.2 V, depending on the layer, so only the mean of many is a prediction. A state's shares are as the DFT code divides it among the atoms, and another division would give other shares.", "zero_of_the_shifts": "The blank only adds HfO₂ to HfO₂, which should shift nothing, yet its vacuum step lies 0.26 ± 0.05 V from that of the stack with no layer, for an unknown cause. So the zero of these shifts is unsure by about that much, and those from the blank were mostly more negative than the measured ones.", "r2SCAN": {"vacuum_step_hafnia_less_silica_eV": -1.263, "slab_gap_eV": 1.467, "highest_filled_state_shares": {"O": 0.84, "Si": 0.04, "Hf": 0.0, "Hg": 0.12, "Zr": 0.0}, "lowest_empty_state_shares": {"O": 0.47, "Si": 0.01, "Hf": 0.01, "Hg": 0.49, "Zr": 0.02}, "threshold_shift_V": -0.013, "largest_force_left_eV_per_angstrom": 1.873, "dopants": {"Hg": {"effective_coordination_number": 2.94, "oxygen_bond_angstrom": 2.15, "share_of_its_oxygens_on_Si": 0.55, "share_of_its_oxygens_on_Hf": 0.36}, "Zr": {"effective_coordination_number": 5.05, "oxygen_bond_angstrom": 2.06, "share_of_its_oxygens_on_Si": 0.32, "share_of_its_oxygens_on_Hf": 0.58}}, "Si_O_Si_bridges": 41, "oxygens_on_one_Si": 14, "O_O_bonds": 0}, "structure_from_the_learned_potentials": {"cell_angstrom": [10.5, 10.5, 29.0], "elements": "O O O O O O Si O Si Si Si O O O O O Si Si Si O O O O O O Si Si Si O O O Si O O O O Si O O O O Si O O O O Si Si O O Si Si O O Si O O O O O Si Si Si Si O O O Si O O O Si O O Hf O O Hf Hf Hf O O O Hf O O O O Hf O O O Hf O O Hf O O O O Hf O Hf O O Hf O O O O O O Hf Hf Hf O Hf Hf O O O Hf Hf O Hf O O O Hf O Hf O O O O O O O O Hf Hf O O Hf O O O Hg O O Hg O O O Hg Zr O Zr O O O Zr Hg Zr", "tags": "01000110010010111010110110011101111010000110111101110000110000011010101022221112112112212212212122211122122221112211111112221112121121212122221111111111111111111111", "positions_angstrom": [[2.609, 7.785, 8.206], [6.53, 6.236, 12.234], [5.663, 5.964, 8.423], [4.306, 8.141, 6.258], [8.296, 1.01, 6.095], [7.362, 8.641, 11.748], [0.909, 10.325, 14.072], [8.242, 5.737, 7.418], [5.286, 4.387, 8.357], [9.056, 4.282, 14.39], [10.488, 8.053, 6.372], [6.395, 3.799, 7.348], [1.796, 3.907, 12.82], [2.153, 3.563, 5.638], [5.227, 3.605, 9.759], [0.988, 9.788, 9.544], [0.586, 4.742, 12.162], [8.825, 5.439, 5.932], [1.327, 8.255, 9.084], [3.838, 4.085, 7.695], [4.266, 1.213, 9.736], [0.732, 6.323, 12.572], [0.274, 1.742, 5.928], [3.514, 5.54, 10.955], [4.908, 7.805, 10.791], [6.728, 1.001, 6.425], [0.624, 3.317, 6.172], [3.396, 7.103, 11.115], [7.446, 7.0, 9.786], [9.134, 10.43, 10.625], [6.477, 1.127, 8.053], [5.513, 0.397, 9.136], [9.719, 4.23, 12.891], [6.491, 0.035, 10.332], [4.116, 2.761, 11.933], [6.797, 8.0, 7.442], [0.952, 3.353, 9.416], [1.538, 8.068, 5.854], [9.853, 0.628, 8.122], [2.889, 5.972, 6.183], [6.051, 10.086, 6.001], [1.561, 7.514, 13.319], [0.82, 8.972, 13.135], [4.785, 4.361, 5.278], [1.158, 9.893, 15.598], [0.466, 4.488, 10.505], [0.665, 3.327, 16.466], [10.32, 0.428, 9.632], [9.567, 6.902, 5.634], [0.297, 1.945, 9.962], [7.683, 10.193, 11.352], [6.499, 7.386, 11.108], [9.976, 4.324, 5.602], [4.895, 9.647, 8.322], [7.15, 6.618, 8.235], [6.222, 2.207, 5.441], [1.748, 7.306, 14.902], [1.945, 7.633, 10.453], [7.487, 4.775, 5.169], [0.604, 3.731, 7.726], [3.409, 4.463, 6.161], [5.507, 8.925, 7.004], [6.265, 3.812, 5.727], [3.949, 2.699, 10.316], [3.08, 7.602, 12.666], [0.049, 7.833, 8.024], [4.252, 4.082, 17.63], [2.859, 7.511, 6.622], [10.23, 4.303, 15.547], [9.984, 9.557, 6.023], [7.511, 0.624, 12.65], [9.77, 0.587, 6.515], [8.906, 3.522, 21.817], [1.913, 8.773, 21.824], [7.156, 10.187, 22.302], [3.656, 1.127, 23.831], [0.154, 9.931, 20.167], [7.408, 6.013, 18.243], [0.272, 0.673, 18.36], [5.408, 2.274, 23.405], [0.282, 4.68, 20.2], [9.184, 7.214, 18.02], [3.662, 8.818, 23.782], [0.144, 5.952, 18.57], [7.14, 4.392, 20.08], [1.909, 6.051, 22.014], [7.159, 6.378, 23.826], [0.164, 2.128, 19.816], [7.158, 4.937, 22.301], [1.909, 3.524, 21.82], [3.343, 10.08, 20.214], [5.411, 3.52, 21.818], [3.657, 10.186, 22.306], [9.057, 4.694, 18.264], [8.908, 8.771, 21.82], [7.167, 0.458, 18.218], [0.16, 6.378, 23.829], [5.407, 0.8, 22.017], [7.158, 1.128, 23.827], [5.438, 9.955, 18.584], [1.938, 3.223, 19.635], [10.234, 2.103, 17.015], [8.907, 2.275, 23.402], [3.659, 3.569, 23.776], [1.726, 9.656, 18.148], [1.91, 7.522, 23.406], [1.908, 0.801, 22.016], [0.158, 1.129, 23.829], [3.66, 6.376, 23.827], [5.478, 5.923, 19.0], [1.794, 7.024, 17.962], [3.397, 4.78, 20.055], [0.158, 10.188, 22.305], [3.658, 4.937, 22.301], [9.007, 8.583, 19.641], [6.628, 7.87, 17.746], [5.771, 8.181, 19.582], [5.165, 3.717, 19.524], [6.749, 4.66, 16.889], [3.748, 7.614, 19.498], [1.263, 4.256, 17.775], [5.409, 7.523, 23.402], [1.908, 2.274, 23.404], [0.157, 8.819, 23.78], [3.704, 6.019, 18.025], [7.507, 7.179, 20.068], [7.313, 9.776, 20.124], [8.908, 0.798, 22.014], [1.943, 8.494, 19.772], [5.406, 8.772, 21.818], [8.149, 0.942, 14.479], [0.233, 7.362, 20.049], [5.409, 6.049, 22.012], [3.768, 10.07, 16.596], [7.156, 8.82, 23.777], [7.944, 1.872, 19.243], [7.158, 3.571, 23.779], [5.516, 2.015, 18.219], [0.155, 3.57, 23.776], [0.158, 4.938, 22.302], [8.909, 7.523, 23.406], [8.909, 6.05, 22.015], [9.022, 10.052, 18.075], [8.99, 3.388, 19.757], [7.557, 9.426, 15.024], [4.024, 7.205, 16.545], [4.67, 3.024, 14.73], [5.219, 4.654, 12.216], [8.12, 5.564, 14.579], [1.911, 2.873, 15.561], [5.585, 9.366, 15.857], [6.992, 1.226, 16.268], [10.003, 0.626, 14.066], [2.065, 1.724, 18.206], [7.974, 7.503, 14.66], [3.757, 0.647, 18.574], [8.096, 2.962, 14.562], [2.378, 8.493, 16.421], [2.123, 0.778, 13.517], [3.735, 2.277, 19.987], [2.527, 3.103, 9.684], [2.868, 2.614, 13.845], [4.542, 9.849, 13.184], [5.788, 3.084, 16.355]]}, "structure_after_r2SCAN": {"cell_angstrom": [10.5, 10.5, 29.0], "elements": "O O O O O O Si O Si Si Si O O O O O Si Si Si O O O O O O Si Si Si O O O Si O O O O Si O O O O Si O O O O Si Si O O Si Si O O Si O O O O O Si Si Si Si O O O Si O O O Si O O Hf O O Hf Hf Hf O O O Hf O O O O Hf O O O Hf O O Hf O O O O Hf O Hf O O Hf O O O O O O Hf Hf Hf O Hf Hf O O O Hf Hf O Hf O O O Hf O Hf O O O O O O O O Hf Hf O O Hf O O O Hg O O Hg O O O Hg Zr O Zr O O O Zr Hg Zr", "tags": "01000110010010111010110110011101111010000110111101110000110000011010101022221112112112212212212122211122122221112211111112221112121121212122221111111111111111111111", "positions_angstrom": [[2.609, 7.785, 8.206], [6.537, 6.219, 12.241], [5.663, 5.964, 8.423], [4.306, 8.141, 6.258], [8.296, 1.01, 6.095], [7.33, 8.627, 11.731], [0.999, 10.177, 13.938], [8.242, 5.737, 7.418], [5.286, 4.387, 8.357], [9.086, 4.079, 14.305], [10.488, 8.053, 6.372], [6.395, 3.799, 7.348], [1.739, 3.745, 12.685], [2.153, 3.563, 5.638], [5.247, 3.583, 9.74], [0.986, 9.755, 9.559], [0.516, 4.573, 12.042], [8.825, 5.439, 5.932], [1.318, 8.236, 9.073], [3.838, 4.085, 7.695], [4.219, 1.214, 9.644], [0.652, 6.175, 12.396], [0.274, 1.742, 5.928], [3.552, 5.468, 10.891], [4.907, 7.78, 10.786], [6.728, 1.001, 6.425], [0.624, 3.317, 6.172], [3.42, 7.017, 10.996], [7.455, 6.978, 9.789], [9.108, 10.381, 10.577], [6.477, 1.127, 8.053], [5.498, 0.407, 9.109], [9.646, 4.068, 12.764], [6.438, 0.038, 10.334], [4.148, 2.72, 11.838], [6.797, 8.0, 7.442], [0.934, 3.3, 9.356], [1.538, 8.068, 5.854], [9.853, 0.628, 8.122], [2.889, 5.972, 6.183], [6.051, 10.086, 6.001], [1.455, 7.328, 13.157], [0.806, 8.821, 12.994], [4.785, 4.361, 5.278], [1.272, 9.688, 15.449], [0.39, 4.423, 10.408], [0.763, 3.007, 16.244], [10.317, 0.394, 9.62], [9.567, 6.902, 5.634], [0.33, 1.892, 9.966], [7.658, 10.169, 11.3], [6.506, 7.354, 11.096], [9.976, 4.324, 5.602], [4.895, 9.647, 8.322], [7.15, 6.618, 8.235], [6.222, 2.207, 5.441], [1.616, 7.029, 14.724], [1.955, 7.591, 10.436], [7.487, 4.775, 5.169], [0.604, 3.731, 7.726], [3.409, 4.463, 6.161], [5.507, 8.925, 7.004], [6.265, 3.812, 5.727], [3.938, 2.697, 10.227], [3.062, 7.474, 12.61], [0.049, 7.833, 8.024], [4.403, 3.718, 17.36], [2.859, 7.511, 6.622], [10.349, 4.011, 15.35], [9.984, 9.557, 6.023], [7.519, 0.611, 12.592], [9.77, 0.587, 6.515], [9.101, 3.167, 21.515], [2.108, 8.418, 21.522], [7.351, 9.832, 22.0], [3.851, 0.772, 23.529], [0.41, 9.561, 19.787], [7.615, 5.603, 18.045], [0.522, 0.281, 18.005], [5.603, 1.919, 23.103], [0.48, 4.303, 19.909], [9.367, 6.86, 17.761], [3.856, 8.463, 23.48], [0.324, 5.602, 18.312], [7.345, 4.091, 19.774], [2.104, 5.696, 21.712], [7.354, 6.023, 23.524], [0.34, 1.739, 19.455], [7.353, 4.582, 21.998], [2.104, 3.168, 21.517], [3.617, 9.698, 19.957], [5.606, 3.165, 21.516], [3.852, 9.831, 22.003], [9.258, 4.322, 18.01], [9.103, 8.416, 21.518], [7.303, 0.115, 17.966], [0.354, 6.022, 23.526], [5.601, 0.445, 21.714], [7.353, 0.773, 23.524], [5.496, 9.535, 18.052], [2.101, 2.882, 19.369], [10.341, 1.769, 16.767], [9.102, 1.92, 23.1], [3.854, 3.214, 23.474], [2.198, 9.362, 17.843], [2.105, 7.167, 23.104], [2.103, 0.446, 21.714], [0.352, 0.774, 23.527], [3.855, 6.021, 23.525], [5.647, 5.576, 18.718], [1.97, 6.689, 17.702], [3.575, 4.427, 19.739], [0.353, 9.833, 22.002], [3.853, 4.582, 21.998], [9.182, 8.236, 19.348], [6.858, 7.472, 17.504], [5.903, 7.848, 19.346], [5.387, 3.386, 19.245], [6.912, 4.221, 16.77], [3.922, 7.225, 19.257], [1.426, 3.914, 17.512], [5.604, 7.168, 23.1], [2.103, 1.919, 23.102], [0.352, 8.464, 23.478], [3.876, 5.639, 17.789], [7.654, 6.864, 19.792], [7.395, 9.429, 19.775], [9.103, 0.443, 21.712], [2.133, 8.146, 19.5], [5.601, 8.416, 21.515], [8.328, 0.787, 14.344], [0.411, 7.017, 19.772], [5.604, 5.694, 21.71], [4.055, 9.588, 15.556], [7.35, 8.465, 23.474], [8.01, 1.534, 19.03], [7.353, 3.216, 23.476], [5.661, 1.66, 17.973], [0.35, 3.215, 23.473], [0.353, 4.583, 21.999], [9.104, 7.168, 23.103], [9.104, 5.695, 21.712], [9.19, 9.746, 17.814], [9.173, 2.98, 19.481], [7.99, 9.288, 14.756], [4.151, 6.868, 16.269], [4.721, 2.761, 14.507], [5.31, 4.565, 12.18], [8.308, 5.442, 14.624], [1.981, 2.513, 15.329], [6.047, 8.574, 15.721], [7.102, 0.9, 16.04], [10.205, 0.594, 13.852], [2.287, 1.398, 17.908], [8.364, 7.366, 14.412], [3.955, 0.396, 18.428], [8.057, 2.822, 14.509], [2.511, 8.102, 16.17], [2.315, 0.483, 13.297], [3.916, 1.931, 19.767], [2.511, 3.107, 9.638], [2.928, 2.46, 13.62], [3.942, 9.324, 13.584], [5.94, 2.735, 16.081]]}, "run_times": ["melt and quench of 2 cells with the learned potential PET-MAD, 64 runs (164 atoms): 2,432 to 6,068 s each on 4 vCPUs (AMD EPYC, Intel Xeon).", "r²SCAN relaxation, 117 runs (164 atoms): 139 to 2,108 s each on 16 vCPUs (AMD EPYC, Intel Xeon).", "HSE06 single point, 2 runs (164 atoms): 415 to 482 s each on 16 vCPUs (AMD EPYC)."]}